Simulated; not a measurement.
{"formula": "Cs2PtH4", "space_group": "P4_2/mnm", "property": "phonon spectrum", "method": {"name": "harmonic phonons by finite displacements in r²SCAN", "program": "The DFT code for the forces and phonopy 4.13 for the interpolation, with our own scripts for the force constants and sums", "known_error": "In our tests of r²SCAN on insulators without moments, the highest optical frequency at Γ, without any longitudinal shift, was typically 1.3% from the measured one (91 crystals) and the entropy at 298 K 1.2% (62), with nine in ten within about 6 and 4%, but one soft polar mode was 30% too low."}, "notes": ["The force constants are from frozen waves at 10 distinct wavevectors, on a superlattice that is at least 24 Å across.", "The LO–TO splitting is from Born charges and ε∞ found by perturbation theory with r²SCAN.", "The sums over the modes are given whether or not the crystal survives to each temperature, and leave out anharmonicity and thermal expansion.", "An instability between the calculated wavevectors could be missed, as could a weak one to a uniform strain.", "The Debye temperature is that of a Debye spectrum with the same mean frequency, and can lie far from the usual one, which rests on the sound waves.", "The dispersion's lines are in the reciprocal axes of the conventional cell, and run from Γ up to the wave that doubles the primitive cell. A point with * is interpolated, which is least sure for the lowest branches, and can make a real mode imaginary. At ζ = 0 the longitudinal modes have their shift for that direction.", "The values leave out spin–orbit coupling.", "The remaining notes are on the crystal's structure and ground state.", "The gap in r²SCAN is typically 20 to 30% too narrow, by our tests.", "With spin–orbit coupling a gap in r²SCAN is usually too narrow, so it needn't be nearer the real one than the gap without."], "structure": {"cell": {"a": 6.195, "c": 8.779}, "sites": [["Cs", "4d", 0, 0.5, 0.25], ["Pt", "2a", 0, 0, 0], ["H", "4e", 0, 0, 0.1878], ["H", "4f", 0.1883, 0.1883, 0]], "relaxed_in": "r²SCAN", "starting_structure": "a calculated one from the Materials Project"}, "values": {"has_imaginary_modes": false, "highest_frequency_cm-1": 2069, "optical_frequencies_at_gamma_cm-1": [34, 34, 38, 38, 40, 41, 57, 57, 65, 66, 70, 71, 71, 79, 79, 394, 394, 397, 397, 399, 428, 805, 805, 826, 826, 846, 846, 855, 855, 858, 858, 1644, 1644, 1652, 1675, 2061, 2062, 2067, 2069], "frequencies_at_zone_boundary_cm-1": {"Z": [16, 16, 21, 21, 37, 37, 43, 43, 43, 43, 59, 59, 69, 69, 79, 79, 87, 87, 395, 395, 396, 396, 413, 413, 806, 806, 826, 826, 846, 846, 856, 856, 858, 858, 1644, 1644, 1694, 1694, 2061, 2061, 2068, 2068], "R": [25, 25, 28, 28, 41, 41, 52, 52, 58, 58, 65, 65, 65, 65, 67, 67, 79, 79, 396, 396, 402, 402, 418, 418, 807, 807, 826, 826, 846, 846, 856, 856, 859, 859, 1633, 1633, 1684, 1684, 2061, 2061, 2068, 2068], "X": [27, 27, 29, 29, 47, 47, 49, 49, 53, 53, 56, 56, 64, 64, 71, 71, 85, 85, 397, 397, 408, 408, 410, 410, 806, 806, 826, 826, 846, 846, 857, 857, 859, 859, 1654, 1654, 1660, 1660, 2061, 2061, 2068, 2068], "A": [38, 38, 42, 42, 45, 45, 46, 46, 48, 48, 61, 61, 71, 71, 73, 73, 77, 77, 400, 400, 400, 400, 419, 419, 808, 808, 826, 826, 846, 846, 857, 857, 859, 859, 1652, 1652, 1654, 1654, 2062, 2062, 2068, 2068], "M": [38, 38, 39, 39, 39, 39, 41, 41, 48, 48, 65, 65, 70, 70, 76, 76, 80, 80, 399, 399, 400, 400, 419, 419, 808, 808, 826, 826, 846, 846, 857, 857, 859, 859, 1645, 1645, 1654, 1654, 2062, 2062, 2068, 2068]}, "dispersion_cm-1": {"(ζ, 0, 0)": {"ζ = 0": [0, 0, 0, 34, 34, 38, 38, 40, 41, 57, 57, 65, 66, 70, 71, 74, 79, 103, 394, 394, 397, 397, 399, 428, 805, 805, 826, 826, 846, 846, 855, 857, 858, 859, 1644, 1652, 1672, 1675, 2061, 2062, 2067, 2069], "ζ = 1/4*": [14, 15, 29, 34, 38, 38, 44, 45, 48, 54, 56, 63, 66, 67, 68, 74, 79, 98, 396, 397, 401, 401, 402, 422, 806, 806, 826, 826, 846, 846, 856, 857, 859, 859, 1650, 1650, 1666, 1668, 2061, 2062, 2067, 2069], "ζ = 1/2": [27, 27, 29, 29, 47, 47, 49, 49, 53, 53, 56, 56, 64, 64, 71, 71, 85, 85, 397, 397, 408, 408, 410, 410, 806, 806, 826, 826, 846, 846, 857, 857, 859, 859, 1654, 1654, 1660, 1660, 2061, 2061, 2068, 2068]}, "(ζ, ζ, 0)": {"ζ = 0": [0, 0, 0, 34, 34, 38, 38, 40, 41, 57, 57, 65, 66, 70, 71, 74, 79, 103, 394, 394, 397, 397, 399, 428, 805, 805, 826, 826, 846, 846, 855, 857, 858, 859, 1644, 1652, 1672, 1675, 2061, 2062, 2067, 2069], "ζ = 1/4": [19, 22, 39, 41, 43, 43, 43, 44, 45, 52, 53, 64, 65, 67, 68, 74, 78, 97, 398, 398, 399, 407, 407, 415, 806, 807, 826, 826, 846, 846, 856, 857, 859, 859, 1648, 1649, 1660, 1668, 2061, 2062, 2068, 2068], "ζ = 1/2": [38, 38, 39, 39, 39, 39, 41, 41, 48, 48, 65, 65, 70, 70, 76, 76, 80, 80, 399, 399, 400, 400, 419, 419, 808, 808, 826, 826, 846, 846, 857, 857, 859, 859, 1645, 1645, 1654, 1654, 2062, 2062, 2068, 2068]}, "(0, 0, ζ)": {"ζ = 0": [0, 0, 0, 34, 34, 38, 38, 40, 41, 57, 57, 65, 70, 71, 71, 79, 79, 93, 394, 394, 397, 397, 399, 428, 805, 805, 826, 826, 846, 847, 855, 855, 858, 858, 1644, 1644, 1675, 1707, 2061, 2062, 2067, 2069], "ζ = 1/4*": [9, 9, 19, 28, 28, 41, 41, 42, 42, 53, 58, 58, 70, 70, 79, 79, 80, 91, 394, 394, 397, 397, 403, 424, 805, 805, 826, 826, 846, 847, 855, 855, 858, 858, 1644, 1644, 1683, 1702, 2061, 2061, 2068, 2069], "ζ = 1/2": [16, 16, 21, 21, 37, 37, 43, 43, 43, 43, 59, 59, 69, 69, 79, 79, 87, 87, 395, 395, 396, 396, 413, 413, 806, 806, 826, 826, 846, 846, 856, 856, 858, 858, 1644, 1644, 1694, 1694, 2061, 2061, 2068, 2068]}}, "density_of_states": {"bin_width_cm-1": 200, "percent_of_modes": [43, 6, 8, 0, 24, 0, 0, 0, 10, 0, 10]}, "mean_frequency_cm-1": 635, "mean_frequency_by_element_cm-1": {"Cs": 52, "Pt": 75, "H": 1066}, "debye_temperature_of_the_mean_frequency_K": 1218, "widest_gap_cm-1": 774, "branch_groups": [{"branches": 18, "range_cm-1": [0, 103], "kinetic_energy_percent": {"Cs": 67, "Pt": 33}}, {"branches": 6, "range_cm-1": [394, 428], "kinetic_energy_percent": {"H": 100}}, {"branches": 2, "range_cm-1": [805, 808], "kinetic_energy_percent": {"H": 100}}, {"branches": 2, "range_cm-1": [826, 826], "kinetic_energy_percent": {"H": 100}}, {"branches": 2, "range_cm-1": [846, 847], "kinetic_energy_percent": {"H": 99}}, {"branches": 4, "range_cm-1": [855, 859], "kinetic_energy_percent": {"H": 99}}, {"branches": 4, "range_cm-1": [1633, 1707], "kinetic_energy_percent": {"H": 99}}, {"branches": 4, "range_cm-1": [2061, 2069], "kinetic_energy_percent": {"H": 100}}], "zero_point_energy_meV_per_atom": 118.1, "vibrational_free_energy_meV_per_atom": {"50 K": 116, "100 K": 110, "200 K": 91, "298 K": 65, "600 K": -44, "1000 K": -235}, "vibrational_entropy_J_per_K_mol_atoms": {"50 K": 8.0, "100 K": 14.7, "200 K": 22.7, "298 K": 28.3, "600 K": 40.3, "1000 K": 51.0}, "isochoric_heat_capacity_J_per_K_mol_atoms": {"50 K": 8.7, "100 K": 10.5, "200 K": 12.9, "298 K": 15.1, "600 K": 19.4, "1000 K": 22.1}, "isochoric_specific_heat_at_298_K_J_per_g_K": 0.227, "mean_on_site_force_constant_N_per_m": {"Cs": 26, "Pt": 337, "H": 89}, "rms_displacement_along_one_axis_at_298_K_Å": {"Cs": 0.187, "Pt": 0.162, "H": 0.232}, "rms_displacement_along_one_axis_at_0_K_Å": {"Cs": 0.053, "Pt": 0.044, "H": 0.154}, "rms_displacement_by_axis_at_298_K_Å": {"Cs": {"c": 0.196, "perpendicular to c": 0.182}, "Pt": {"c": 0.172, "perpendicular to c": 0.157}, "H": {"c": 0.219, "perpendicular to c": 0.238}}}, "ground_state": {"method": "r²SCAN", "program": "dft", "energy_above_hull_meV_per_atom": 0, "magnetic_order": "none"}, "notes_on_the_results": {"notes": ["The optical frequencies at Γ are without the shift of the longitudinal modes, which takes none above the highest.", "The zone's boundary is listed only where a wave doubles the cell. The softest mode there has 65% of its kinetic energy on Cs and 35% on Pt, and moves the atoms mostly perpendicular to c. Cs moves furthest."]}, "run_times": {"this_property": ["r²SCAN single point, 9 runs (14 atoms, 32 k-points): 11 to 17 s each on 4 vCPUs (AMD EPYC), summing to 2.2 min.", "r²SCAN single point, 60 runs: from 8 s (28 atoms, 16 k-points) to 20 s (56 atoms, 8 k-points) on 16 vCPUs (AMD EPYC), summing to 14 min.", "r²SCAN DFPT permittivity and Born charges with their ground state (14 atoms, 36 k-points, further k-points of its own for the field's response): 16 s on 16 vCPUs (AMD EPYC).", "phonopy, phonon spectrum and thermal properties from given force constants (14 atoms): 4 s on 4 vCPUs (Intel Xeon).", "phonopy, phonon density of states from given force constants (14 atoms): 2 s on 4 vCPUs (Intel Xeon).", "phonopy, phonon dispersion from given force constants (14 atoms): 2 s on 4 vCPUs (Intel Xeon).", "Together these used 3.8 vCPU-hours."]}}